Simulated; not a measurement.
{"formula": "Sc3Ir2CuAl3", "space_group": "P-62m", "property": "plasma frequency and Fermi velocity", "method": {"name": "r²SCAN", "program": "The DFT code and BoltzTraP2 26.3.1", "known_error": "In our tests on 28 metals, its plasma frequencies missed the measured ones by 13% in the median and were mostly too high, most of all in the magnets Fe and FeSn, at 1.7 and 2.6 times the measured."}, "notes": ["BoltzTraP2 interpolated the bands from 720 irreducible k-points. The sums over the Fermi surface are at 300 K, without spin–orbit coupling. The plasma frequency is Drude's, unscreened. All electrons are taken to have one mean free path λ, which isn't calculated. Correlations that make electrons heavier are left out."], "values": {"plasma_frequency_eV": 4.49, "rms_fermi_velocity_1e5_m_per_s": 4.44, "resistivity_times_mean_free_path_1e-16_ohm_m2": 12.2, "lowest_plasma_frequency_eV": 3.14, "highest_plasma_frequency_eV": 6.39, "resistivity_times_mean_free_path_along_best_axis_1e-16_ohm_m2": 6.84, "resistivity_times_mean_free_path_along_worst_axis_1e-16_ohm_m2": 20.2}, "structure": {"cell": {"a": 6.892, "c": 3.662}, "sites": [["Sc", "3f", 0.4108, 0, 0], ["Ir", "2d", "1/3", "2/3", 0.5], ["Cu", "1a", 0, 0, 0], ["Al", "3g", 0.7517, 0, 0.5]], "relaxed_in": "r²SCAN", "starting_structure": "a calculated one from the Open Quantum Materials Database"}, "ground_state": {"method": "r²SCAN", "program": "dft", "energy_above_hull_meV_per_atom": 94, "magnetic_order": "none"}, "notes_on_the_results": {"notes": ["The plasma frequency is 3.14 eV in the ab plane and 6.39 along c, with a root mean square of 4.49. On their own k-mesh, these sums have 0.66 states per eV and atom at the Fermi level.", "The resistivity times λ is 20.2 × 10⁻¹⁶ Ω m² in the ab plane and 6.84 along c, with a harmonic mean of 12.2."]}, "run_times": {"this_property": ["r²SCAN single point with band energies (9 atoms, 396 k-points, bands at 56 k-points): 29 s on 4 vCPUs (Intel Xeon).", "r²SCAN single point with band energies, 6 runs (9 atoms, 396 k-points): from 10 s (bands at 320 k-points) to 55 s (bands at 312 k-points) on 16 vCPUs, summing to 2.2 min.", "BoltzTraP2, band interpolation and Boltzmann transport, 4 runs (9 atoms, 6 bands): from 6 s (56 irreducible k-points) to 13 s (720 irreducible k-points) on 4 vCPUs (AMD EPYC), summing to 36 s.", "Together these used 40 vCPU-minutes."]}}